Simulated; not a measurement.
{"formula": "SrMg2PtGa", "space_group": "I4mm", "property": "optical response and colour of a metal", "method": {"name": "r²SCAN", "program": "dft", "known_error": "In our tests on 21 metals, its reflectance near 633 nm missed the measured one by 4 percentage points in the median, but by 19 to 28 in copper, TiN and AuAl₂, and in an earlier test by 38 in VN."}, "notes": ["The spectrum is that of independent particles, without local fields or spin–orbit coupling. The free electrons' damping isn't calculated, but taken as 0.1 eV. The transitions between bands are smeared by 0.1 eV, and their lifetimes, which would smooth peaks and dips, are left out.", "A reflectance is a flat surface's at normal incidence, and the colour is that of its mirror reflection in daylight. They and ε are means over polarisations. The film is free-standing and has that mean ε, and the sunlight is AM1.5G. The sphere is far smaller than the wavelength, and a value for a range is a mean over photon energy.", "The lowest plasmon is taken as the first energy at which ε₁ rises through zero with an ε₂ under 2, or under 5 if that zero is sharp. The strongest peak of energy loss can lie far higher. Over 8 eV ε₁ often grazes zero, so the plasmon can be many eV wide, and another zero could have counted. Its energy hasn't been tested against measurement."], "structure": {"cell": {"a": 4.435, "c": 11.67}, "sites": [["Sr", "2a", 0, 0, 0], ["Mg", "4b", 0, 0.5, 0.2411], ["Pt", "2a", 0, 0, 0.6086], ["Ga", "2a", 0, 0, 0.3956]], "relaxed_in": "r²SCAN", "starting_structure": "a calculated one from the Open Quantum Materials Database"}, "values": {"unscreened_plasma_energy_of_free_electrons_eV": 5.41, "least_unscreened_plasma_energy_over_polarisations_eV": 5.21, "polarisation_of_plasmon_and_onset": "none, as they are those of the mean ε", "lowest_plasmon_eV": 10.93, "interband_onset_eV": null, "reflectance_percent": {"450 nm": 52, "550 nm": 65, "633 nm": 72, "650 nm": 72}, "permittivity_at_633_nm": {"ε1": -12, "ε2": 10}, "interband_ε2": {"0.5 eV": 66, "0.75 eV": 33, "1 eV": 29, "1.25 eV": 20, "1.5 eV": 16, "2 eV": 9.2, "3 eV": 7.2, "5 eV": 3.6}, "plasmonic_quality_−ε1/ε2_at_633_nm": 1.2, "colour_CIELAB": {"L*": 85, "a*": 0, "b*": 11, "C*": 11}, "sunlight_absorbed_by_an_opaque_piece_percent": 31, "daylight_through_a_10_nm_film_percent": 40, "width_of_hyperbolic_range_eV": 0.0, "absorption_of_a_small_sphere_in_water_um2_per_um3": {"400 to 700 nm": 28, "700 to 1350 nm": 5.4}, "mean_interband_ε2_from_800_to_2500_nm": 30}, "ground_state": {"method": "r²SCAN", "program": "dft", "energy_above_hull_meV_per_atom": 54, "magnetic_order": "none"}, "notes_on_the_results": {"notes": ["The free electrons' plasma energy is 5.41 eV (5.2 across c and 5.8 along c). With the transitions between bands, the lowest plasmon lies at 10.93 eV, where the mean ε₁ rises through zero and ε₂, with the free electrons' part, is 0.84.", "The mean ε₂ of the transitions between bands is already over 1 at 0.3 eV, the lowest energy that is looked at, so no onset is given. A clear window, in which it stays under 1 just above the plasmon, is looked for only where the plasmon lies under 5 eV.", "At 633 nm, by axis, ε is −9.0 + 11i across c and −19 + 7.8i along c. Depending on the polarisation, it reflects 65% across c and 85% along c, a contrast of 21 points by the unrounded values.", "Between 0.5 and 5 eV, a small sphere of it in water absorbs with its most prominent peak at 4.47 eV, where its cross-section for each volume is 131 μm² per μm³ and ε is −3.4 + 2.2i for the polarisation that absorbs most. The sphere's plasmon needs ε₁ near −3.5 and a small ε₂."]}, "run_times": {"this_property": ["r²SCAN single point with independent-particle optics (5 atoms, 512 k-points, 76 bands, k·p interpolation between the k-points): 53 s on 4 vCPUs (AMD EPYC)."]}}